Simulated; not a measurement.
{"formula": "BaIn2As2O7", "space_group": "R32", "property": "elastic stiffness", "method": {"name": "r²SCAN, from the stresses under small strains with the atoms relaxed, at 0 K", "program": "dft", "known_error": "In our tests of r²SCAN on semiconductors and insulators without moments, the bulk modulus was typically 6% from the measured one (167 crystals), and the shear modulus 4%, mostly too high (57)."}, "notes": ["The remaining notes are on the crystal's structure and ground state.", "The gap in r²SCAN is typically 20 to 30% too narrow, by our tests."], "caution": "Some of these results are doubtful; see the notes after them.", "structure": {"cell": {"a": 5.569, "c": 26.975}, "sites": [["Ba", "3a", 0, 0, 0], ["In", "6c", 0, 0, 0.4275], ["As", "6c", 0, 0, 0.2388], ["O", "3b", 0, 0, 0.5], ["O", "18f", 0.0423, 0.2964, 0.2716]], "relaxed_in": "r²SCAN", "starting_structure": "a calculated one from the Open Quantum Materials Database"}, "values": {"bulk_modulus_GPa": null, "shear_modulus_GPa": null, "young_modulus_GPa": null, "poisson_ratio": null, "elastically_stable": null, "elastic_constants_GPa": null, "density_g_per_cm3": 4.32}, "ground_state": {"method": "r²SCAN", "program": "dft", "energy_above_hull_meV_per_atom": 138, "magnetic_order": "none"}, "notes_on_the_results": {"notes": ["A strain of about 1% moves atoms by up to 0.40 Å, too far for the stresses to be taken as linear in it, so there are no reliable elastic constants. The crystal is very soft along that motion, or unstable. Atoms of the site O1, counting that element's sites in the structure's order, move furthest, one of them roughly along [110], under the strain ε₁ = −0.3%, ε₂ = −0.7%, ε₆ = −0.9% (x along a and y in the plane of a and b).", "A linear fit to the stresses all the same gives, in GPa, C₁₁ = 74.9, C₁₂ = 60.2, C₁₃ = 28.4, C₃₃ = 53.5, C₄₄ = 7.4, C₁₄ = 0.8 (atoms relaxed under strains of about 1%, x along a and y in the plane of a and b). Hill's mean of those gives a bulk modulus of 46.2 GPa and a shear modulus of 9.2 GPa. These numbers may be far off, and don't count as results."]}, "run_times": {"this_property": ["r²SCAN relaxation in a fixed cell for the elastic constants, 4 runs (12 atoms, 108 k-points): from 23 s (7 steps) to 31 s (8 steps) on 16 vCPUs (AMD EPYC), summing to 1.8 min."]}}